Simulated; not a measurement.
{"formula": "Np2O3Cl4", "space_group": "P-1", "property": "effective masses", "method": {"name": "r²SCAN+rVV10 without spin–orbit coupling or phonons, as the bare bands' conductivity masses, averaged over each edge's carriers at 300 K", "program": "The DFT code and BoltzTraP2 26.3.1"}, "notes": ["A carrier's mass is the harmonic mean over directions.", "The distance to the next band is the least at one k-point, among the states within 0.1 eV of the edge.", "The moments are held in their order, which a real crystal may have lost at 300 K. Another order, even of nearly the same energy, can halve or double a heavy mass.", "Values are capped at 50 mₑ. A heavier mass is only rough, and the interpolation's noise can make it far too light.", "In reality an actinide's 5f bands are much changed by spin–orbit coupling and by correlation, which are left out, so the figures for any edge that is made of them are only a rough guide.", "The remaining notes are on the crystal's structure and ground state.", "A partly filled 5f shell has several states in r²SCAN, and a calculation can end in one that is up to 0.1 eV per atom above the lowest, with another gap and another ranking of the magnetic orders.", "The ground state's moments on neptunium are the spins alone, without the orbital moments that spin–orbit coupling brings. The real moments on neptunium, and their order, may be quite different, or they may vanish.", "r²SCAN puts the filled 5f levels of neptunium too high and the empty ones too low, so the real gap may be much wider than r²SCAN's, as it was by 1.5 to 2 eV in our tests of three dioxides.", "With spin–orbit coupling a gap in r²SCAN+rVV10 is usually too narrow, so it needn't be nearer the real one than the gap without.", "r²SCAN+rVV10 can choose the wrong magnetic order, or give one to a crystal that really has none."], "caution": "Some of these results are doubtful; see the notes after them.", "structure": {"cell": {"a": 4.044, "b": 7.304, "c": 6.826, "alpha": 108.06, "beta": 82.89, "gamma": 95.24}, "sites": [["Np", "2i", 0.0265, 0.1931, 0.8324], ["O", "1a", 0, 0, 0], ["O", "2i", 0.4826, 0.7792, 0.1408], ["Cl", "2i", 0.0502, 0.5503, 0.7818], ["Cl", "2i", 0.2409, 0.1549, 0.4283]], "relaxed_in": "r²SCAN+rVV10", "starting_structure": "a calculated one from the Alexandria database"}, "values": {"electron_mass_mₑ": 4.8, "electron_masses_by_direction_mₑ": {"at 19° from a": 2.9, "at 6° from [110]": 3.7, "at 2° from the normal to the ab plane": "over 50"}, "electron_density_of_states_mass_mₑ": 5.5, "effective_density_of_conduction_states_at_300_K_per_cm3": 3.2e+20, "distance_to_the_next_conduction_band_of_its_spin_eV": 0.05, "hole_mass_mₑ": 13, "hole_masses_by_direction_mₑ": {"at 13° from [011]": 5.4, "at 14° from [101]": 36, "at 33° from the normal to the bc plane": "over 50"}, "hole_density_of_states_mass_mₑ": 14, "effective_density_of_valence_states_at_300_K_per_cm3": 1.4e+21, "distance_to_the_next_valence_band_of_its_spin_eV": 0.0}, "ground_state": {"method": "r²SCAN+rVV10", "program": "dft", "energy_above_hull_meV_per_atom": 61, "magnetic_order": "antiferromagnetic"}, "notes_on_the_results": {"notes": ["Electrons: 2.92 mₑ at 19° from a, 3.74 at 6° from [110] and 64 at 2° from the normal to the ab plane, with a harmonic mean of 4.80. Their density-of-states mass, with all bands and valleys, is 5.47 mₑ. At the edge's own wavevector, the next band of its spin lies 0.18 eV higher. Among the states within 0.1 eV of the edge, that vertical distance falls to about 0.05 eV.", "Holes: 5.42 mₑ at 13° from [011], 35.7 at 14° from [101] and 86 at 33° from the normal to the bc plane, with a harmonic mean of 13.4. Their density-of-states mass, with all bands and valleys, is 14.3 mₑ. At the edge's own wavevector, the next band of its spin lies 0.11 eV lower. Among the states within 0.1 eV of the edge, that vertical distance falls to zero.", "The gap of these bands, 1.10 eV, is well under HSE06's, 2.41, so their edges may be other states than the real ones, or have other shapes.", "The magnetic cell is twice as large as the crystal's primitive cell. That folds the bands, so the next band can be the same one, brought from another wavevector.", "The remaining notes are on the crystal's structure and ground state.", "The crystal's relaxation moved far from the starting structure.", "The crystal's strongest bonds, judged by their lengths, formed layers before its relaxation, and now form a three-dimensional network."], "on_the_method": {"known_error": "We have no test on magnets or on bands as narrow as its electrons' and holes', whose masses depend strongly on the functional, and whose real carriers often hop as small polarons."}}, "run_times": {"this_property": ["r²SCAN+rVV10 single point with band energies, 5 runs (18 atoms, 120 k-points, spin-polarised): from 85 s (bands at 287 k-points) to 5.2 min (bands at 320 k-points) on 16 vCPUs, summing to 16 min.", "BoltzTraP2, band interpolation and Boltzmann transport (18 atoms, 20 bands, 323 irreducible k-points): 8 s on 4 vCPUs (Intel Xeon).", "Together these used 4.3 vCPU-hours."]}}